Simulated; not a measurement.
{"formula": "Tl2NbSCl5", "space_group": "I4mm", "property": "spin–orbit splittings at the band edges", "method": {"name": "r²SCAN with spin–orbit coupling", "program": "dft", "known_error": "In our tests on 11 semiconductors with no atom heavier than tellurium, r²SCAN's split-off energies were typically 5% under the measured ones (in Carrier and Wei, arXiv:cond-mat/0403409), while its gaps are usually too narrow, and its spin splittings have had only one test against measurement (Sakano et al., arXiv:1205.3005)."}, "notes": ["The bands, and so the gap, were made self-consistent with spin–orbit coupling, with no atom moved.", "Coordinates of k are in the reciprocal axes of the conventional cell.", "The remaining notes are on the crystal's structure and ground state.", "The gap of a halide in r²SCAN+rVV10 is typically 25 to 35% too narrow, by our tests."], "values": {"r²SCAN_gap_without_the_coupling_eV": 1.86, "r²SCAN_gap_with_the_coupling_eV": 1.85, "valence_top_at": "zone-boundary point k = (0.5, 0.5, 0)", "conduction_bottom_at": "Γ", "valence_spin_splitting_meV": 0, "valence_spin_splitting_coefficient_α_eV_Å": 0.07, "conduction_spin_splitting_meV": 0, "conduction_spin_splitting_coefficient_α_eV_Å": "under 0.05"}, "structure": {"cell": {"a": 6.788, "c": 10.201}, "sites": [["Tl", "4b", 0, 0.5, 0], ["Nb", "2a", 0, 0, 0.2327], ["S", "2a", 0, 0, 0.0169], ["Cl", "2a", 0, 0, 0.4907], ["Cl", "8c", 0.248, 0.248, 0.2594]], "relaxed_in": "r²SCAN+rVV10", "starting_structure": "a calculated one from the Alexandria database"}, "ground_state": {"method": "r²SCAN+rVV10", "program": "dft", "energy_above_hull_meV_per_atom": 0, "magnetic_order": "none"}, "notes_on_the_results": {"notes": ["Without the coupling, neither edge is a threefold level that lies clear of the other bands, so no split-off energy is given.", "Spins at the valence edge: the band's two branches lie within 1 meV of each other. Near the zone-boundary point k = (0.5, 0.5, 0) they part by 2αk, with a linear coefficient α of 0.07 eV Å along [1 1 0], under 0.05 along [1 −1 0], and next to nothing at right angles to both. The spins keep mostly to one axis, along [1 −1 0]. Their component along it makes up 91% of their squared length, with each direction of k weighted by its splitting squared. The points that are equivalent to it, or nearly, have other axes, and over them all the share is 50%. Rashba's pattern makes up 78% of the spins' squared length, with the same weights.", "Spins at the conduction edge: the band's two branches lie within 1 meV of each other. Near Γ they have no splitting that is linear in k, or one with a coefficient under 0.05 eV Å."]}, "run_times": {"this_property": ["r²SCAN single point, 2 runs (9 atoms): 6 s (75 k-points) and 13 s (200 k-points) on 4 vCPUs (AMD EPYC).", "r²SCAN single point with band energies, 2 runs (9 atoms, 75 k-points): 9 s (bands at 35 k-points) and 10 s (bands at 7 k-points) on 4 vCPUs (AMD EPYC).", "r²SCAN+SOC single point with band energies (9 atoms, 75 k-points, with a search for the band edges over many further k-points): 18 s on 16 vCPUs (AMD EPYC).", "Together these used 7.3 vCPU-minutes."]}}